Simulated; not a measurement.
{"formula": "Ag3SbCl8", "space_group": "C222", "property": "relaxed structure and formation energy", "method": {"name": "r²SCAN+rVV10", "program": "dft"}, "notes": ["A learned potential took the relaxation's first steps, and DFT finished it. No distortion of lower symmetry was looked for, except any that an order of spins or orbitals brings, so the crystal may be unstable against one.", "The values with spin–orbit coupling rest on a further run, with no atom moved. All the others leave it out.", "The hull is built from a list of measured and predicted phases of these elements, in the same method. Most of those were relaxed by a learned potential and then loosely by DFT, which in a few left the potential's cell as it was.", "In our tests the cohesive energies of 22 transition metals missed by 0.4 eV per atom on average, and a compound carries its elements' errors in proportion.", "A label such as Ag1 counts that element's sites, in the structure's order.", "The formation energy is relative to fcc Ag, rhombohedral Sb and Cl₂ molecules.", "Our list of phases has no other structure of this formula, so none was compared.", "r²SCAN+rVV10 puts Cu's and Ag's filled d levels too high, so such a compound's gap is typically 1 to 2 eV too narrow, and can close."], "caution": "Some of these results are doubtful; see the notes after them.", "structure": {"cell": {"a": 7.74, "b": 9.469, "c": 8.603}, "sites": [["Ag", "2a", 0, 0, 0], ["Ag", "4k", 0.25, 0.25, 0.8026], ["Sb", "2d", 0, 0, 0.5], ["Cl", "4g", 0, 0.2587, 0], ["Cl", "4h", 0, 0.2503, 0.5], ["Cl", "8l", 0.2222, -0.008, 0.698]], "relaxed_in": "r²SCAN+rVV10", "before_relaxation": {"source": "a calculated one from the Alexandria database", "space_group": "C222", "cell": {"a": 8.289, "b": 9.498, "c": 9.054}, "sites": [["Ag", "2a", 0, 0, 0], ["Ag", "4k", 0.25, 0.25, 0.823], ["Sb", "2d", 0, 0, 0.5], ["Cl", "4g", 0, 0.2556, 0], ["Cl", "4h", 0, 0.2504, 0.5], ["Cl", "8l", 0.2097, 0.0008, 0.6917]]}}, "values": {"formation_energy_eV_per_atom": -0.75, "energy_above_hull_meV_per_atom": 64, "cohesive_energy_eV_per_atom": 2.65, "band_gap_eV": 0.51, "gap_is_direct": false, "least_direct_gap_eV": 0.56, "density_g_per_cm3": 3.84, "volume_Å3_per_atom": 26.27, "magnetic_order": "none", "formation_energy_with_spin_orbit_eV_per_atom": -0.746, "band_gap_with_spin_orbit_eV": 0.5, "least_direct_gap_with_spin_orbit_eV": 0.55, "dimensions_of_bonding": 3, "is_polar": false, "nearest_neighbours_Å": {"Sb–Cl": 2.37, "Ag–Cl": 2.45}, "neighbours": {"Ag1": "6 Cl (2 at 2.45 and 4 at 3.12 Å, the nearest two 180° apart)", "Ag2": "6 Cl (2 at 2.58, 2 at 2.61 and 2 at 3.24 Å) [AgCl₆ octahedron, uneven bonds, angles 71 to 105°]", "Sb": "6 Cl (2 at 2.37 and 4 at 2.42 Å) [SbCl₆ octahedron]", "Cl1": "3 Ag (1 at 2.45 and 2 at 2.58 Å)", "Cl2": "1 Sb at 2.37 Å and 2 Ag at 3.24 Å", "Cl3": "1 Sb at 2.42 Å and 2 Ag at 2.61 and 3.12 Å"}, "shortest_distances_of_other_pairs_Å": {"Ag–Ag": 3.5}, "lowest_mixture_of_other_formulas": [{"formula": "AgSbCl6", "space_group": "P4_2/m", "share_of_atoms": 0.667, "formation_energy_eV_per_atom": -0.886, "structure_is_by_analogy": true}, {"formula": "AgCl", "space_group": "Fm-3m", "share_of_atoms": 0.333, "formation_energy_eV_per_atom": -0.673, "structure_is_from": "the Materials Project"}], "energy_above_that_mixture_meV_per_atom": 64}, "notes_on_the_results": {"notes": ["With a gap as narrow as this crystal's, r²SCAN+rVV10 can put the wrong valley lowest, as it does in Ge.", "Through its 6 Cl, Ag1 shares edges with 4 Ag and 2 Sb. Through its 6 Cl, Ag2 shares edges with 2 Ag and 2 Sb, and corners with 4 Ag (Ag–Cl–Ag 176 to 180°). Through its 6 Cl, Sb shares edges with 6 Ag.", "No lower state came from starting with parallel or opposed spins.", "The band gap is indirect, from the zone-boundary point k = (0, 1, 0) to Γ. The least direct gap lies at the zone-boundary point k = (0, 1, 0). Here k is in the reciprocal axes of the conventional cell."], "on_the_method": {"known_error": "On compounds with a large volume per atom in our tests, it missed measured formation enthalpies by 0.06 eV per atom and volumes by 1.7% on average. Its competing phases and elements may have used any of our builds. Put on one zero, their energies agreed within 0.13 meV per atom in nine of ten, but about one magnetic run in fifty ended in another state."}}, "run_times": {"relaxation_and_ground_state": ["The learned potential PET-MAD, first guess at the structure, which DFT may not use (12 atoms): 12 s on 4 vCPUs (Intel Xeon).", "r²SCAN+rVV10 single point, 6 runs (12 atoms): from 15 s (45 k-points, light settings) to 30 s (45 k-points, spin-polarised, light settings) on 4 vCPUs (Intel Xeon), summing to 2.3 min.", "r²SCAN+rVV10 relaxation (12 atoms, 60 k-points, 10 steps): 20 s on 16 vCPUs (Intel Xeon).", "r²SCAN+rVV10 single point with band energies, 2 runs (12 atoms, 72 k-points): 8 s (bands at 31 k-points) and 17 s (bands at 100 k-points) on 16 vCPUs (Intel Xeon).", "r²SCAN+rVV10+SOC single point with band energies (12 atoms, 45 k-points, bands at 11 k-points): 26 s on 16 vCPUs (Intel Xeon).", "Together these used 29 vCPU-minutes."]}}